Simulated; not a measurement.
{"formula": "ZnS", "space_group": "P3m1", "property": "band gap under pressure", "method": {"name": "r²SCAN, from cells of slightly less and more volume with the shape and atoms relaxed, at 0 K", "program": "dft", "known_error": "In our tests of r²SCAN on nine mostly stiff crystals without moments, the gap's dE/d ln V was on average 1.0 eV from the measured one and its dE/dP 7 meV per GPa, though a soft crystal's error per GPa can be many times that."}, "notes": ["The remaining notes are on the crystal's structure and ground state.", "The gap in r²SCAN is typically 20 to 30% too narrow, by our tests."], "values": {"gap_slope_with_pressure_meV_per_GPa": 58.6, "gap_slope_with_log_volume_eV": -4.61, "least_direct_gap_slope_with_log_volume_eV": -4.61, "hydrostatic_bulk_modulus_GPa": 78.6}, "measured": ["Measured on ZnS (phase not stated): bulk modulus 77.1 GPa.", "Measured on ZnS (phase not stated): bulk modulus 77 GPa.", "Measured on ZnS (zincblende, F-43m): bulk modulus 77.6 GPa.", "Measured on ZnS (sphalerite, F-43m): pressure slope of the gap 56 meV/GPa.", "Measured on ZnS (phase not stated): pressure slope of the gap 64 meV/GPa.", "Measured on ZnS (phase not stated): pressure slope of the gap 57 meV/GPa (direct gap)."], "structure": {"cell": {"a": 3.81, "c": 43.598}, "sites": [["Zn", "1a", 0, 0, 0], ["Zn", "1a", 0, 0, 0.143], ["Zn", "1a", 0, 0, 0.3572], ["Zn", "1a", 0, 0, 0.5714], ["Zn", "1a", 0, 0, 0.7143], ["Zn", "1b", "1/3", "2/3", 0.0715], ["Zn", "1b", "1/3", "2/3", 0.2857], ["Zn", "1b", "1/3", "2/3", 0.4287], ["Zn", "1b", "1/3", "2/3", 0.6428], ["Zn", "1b", "1/3", "2/3", 0.8572], ["Zn", "1c", "2/3", "1/3", 0.2143], ["Zn", "1c", "2/3", "1/3", 0.5], ["Zn", "1c", "2/3", "1/3", 0.7857], ["Zn", "1c", "2/3", "1/3", 0.9286], ["S", "1a", 0, 0, 0.0535], ["S", "1a", 0, 0, 0.1965], ["S", "1a", 0, 0, 0.4108], ["S", "1a", 0, 0, 0.6249], ["S", "1a", 0, 0, 0.7678], ["S", "1b", "1/3", "2/3", 0.1251], ["S", "1b", "1/3", "2/3", 0.3392], ["S", "1b", "1/3", "2/3", 0.4822], ["S", "1b", "1/3", "2/3", 0.6965], ["S", "1b", "1/3", "2/3", 0.9108], ["S", "1c", "2/3", "1/3", 0.2679], ["S", "1c", "2/3", "1/3", 0.5535], ["S", "1c", "2/3", "1/3", 0.8392], ["S", "1c", "2/3", "1/3", 0.9822]], "relaxed_in": "r²SCAN", "starting_structure": "a calculated one from the Materials Project"}, "ground_state": {"method": "r²SCAN", "program": "dft", "energy_above_hull_meV_per_atom": 0, "band_gap_eV": 2.72, "magnetic_order": "none"}, "notes_on_the_results": {"notes": ["With 2% less and more volume (steps of 0.02 in ln V), and the shape and atoms relaxed, the pressure changes by +1.64 and −1.50 GPa, which is a bulk modulus of 78.6 GPa. Each 1% of volume changes a by 0.34% and c by 0.32%.", "The r²SCAN gap changes by +93 meV when squeezed and by −92 meV when stretched, so dE/d ln V is −4.61 eV and dE/dP is 58.6 meV per GPa.", "The gap stays direct, so the least direct gap has nearly the same slope."]}, "run_times": {"this_property": ["r²SCAN relaxation in a fixed cell, 5 runs (28 atoms, 100 k-points): from 16 s (1 step) to 44 s (4 steps) on 16 vCPUs (AMD EPYC), summing to 2.1 min.", "r²SCAN single point with band energies, 3 runs (28 atoms, 36 k-points, bands at 19 k-points): 17 s each on 16 vCPUs (AMD EPYC), summing to 51 s.", "Together these used 48 vCPU-minutes."]}}